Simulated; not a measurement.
{"material": "amorphous SiO₂/largely crystalline HfO₂ with an oxide layer of 75% Ag and 25% Sr", "family": "dipole layers between amorphous silica and largely crystalline hafnia", "design": {"dopant": "Ag", "codopant": "Sr", "share": 25}, "added_cations_1e14_per_cm2": {"Ag": 5.44, "Sr": 1.81}, "method": "Learned potentials made this structure. NEP89 quenched the two films, and PET-MAD relaxed them, and then, with every mass set to 25 u, melted the middle of the stack at 5000 K, held it at 3200 K for 4.5 ps, cooled it to 1400 K in 9 ps and then to 100 K, and relaxed it. r²SCAN at 500 eV (PAW, Γ point, dipole correction) then relaxed it for up to 12 steps, towards 0.12 eV/Å. Atoms tagged 0 stayed where the potentials put them, and those tagged 2 moved as one body. The undoped stacks' and crystalline oxides' values were calculated beforehand in the DFT code, with the same PAW files. A threshold shift is the vacuum step of a blank, which is the same stack with a layer of HfO₂, less this stack's.", "check_against_measurements": "This method missed its check: for six elements, differences between mean shifts were 0.32 V off, where 0.25 was allowed and predicting no change gives 0.44. That supports a large change's direction, and not its size. The other quantities are unchecked. No measured shift was compared for Ag. Measured with Sr alone, in other stacks: the most negative of five caps of unknown dose (Kirsch et al., Applied Physics Letters, 2008), whose shifts were 0.25 to 0.6 V in size (Sivasubramani et al., VLSI Symposium 2007).", "limits": "There is no silicon channel, gate metal or fixed charge, and the layer was put at the interface by hand. The potentials have no explicit long-range electrostatics. PET-MAD's energies favour large dipoles more than r²SCAN's do, so it probably exaggerates differences between layers. The slab's free faces can set its gap. The melt's height is fixed by an assumed volume for each oxide, which the added thickness mostly repeats.", "note": "This is one small glass. Its step scatters from glass to glass by 0.6 to 1.2 V, depending on the layer, so only the mean of many is a prediction. A state's shares are as the DFT code divides it among the atoms, and another division would give other shares.", "zero_of_the_shifts": "The blank only adds HfO₂ to HfO₂, which should shift nothing, yet its vacuum step lies 0.26 ± 0.05 V from that of the stack with no layer, for an unknown cause. So the zero of these shifts is unsure by about that much, and those from the blank were mostly more negative than the measured ones.", "threshold_shift_of_all_cells_V": {"mean": -1.051, "standard_error": 0.075, "cells": 123, "mean_from_the_stack_with_no_layer": -0.787}, "r2SCAN": {"vacuum_step_hafnia_less_silica_eV": -1.647, "slab_gap_eV": 2.644, "highest_filled_state_shares": {"O": 0.38, "Si": 0.0, "Hf": 0.02, "Ag": 0.59, "Sr": 0.01}, "lowest_empty_state_shares": {"O": 0.46, "Si": 0.05, "Hf": 0.04, "Ag": 0.43, "Sr": 0.02}, "threshold_shift_V": 0.224, "largest_force_left_eV_per_angstrom": 0.061, "dopants": {"Ag": {"effective_coordination_number": 2.74, "oxygen_bond_angstrom": 2.246, "share_of_its_oxygens_on_Si": 0.79, "share_of_its_oxygens_on_Hf": 0.29}, "Sr": {"effective_coordination_number": 4.68, "oxygen_bond_angstrom": 2.51, "share_of_its_oxygens_on_Si": 0.7, "share_of_its_oxygens_on_Hf": 0.3}}, "Si_O_Si_bridges": 45, "oxygens_on_one_Si": 7, "O_O_bonds": 0}, "structure_from_the_learned_potentials": {"cell_angstrom": [10.5, 10.5, 29.0], "elements": "O O Si O O O O O O Si Si O Si Si Si O O O Si O O O Si O O O Si Si O O Si O O O Si O Si O O Si O O O O O Si O Si O Si Si O O Si Si Si O O O O O Si O O O O Si Si O O O O Hf Hf O Hf O O Hf O Hf O O Hf Hf O Hf O Hf O O O O O O Hf O O O O O Hf O Hf O O Hf Hf O O Hf O O O O O O O O O Hf O O O O Hf O O Hf Hf Hf O O Hf O Hf Hf O O O O O Hf O O Ag Ag Ag Ag Sr O O Ag O O Sr Ag", "tags": "1000010001111101010001000001111010010001110111011001110010010001001010101112121211112221212222111111221111212121222121221211221211112222222211221111111111111", "positions_angstrom": [[5.355, 4.567, 10.411], [2.27, 1.735, 8.59], [4.449, 5.534, 6.392], [8.019, 7.15, 5.399], [8.524, 3.012, 6.624], [9.966, 5.258, 10.745], [5.318, 6.712, 5.651], [0.569, 9.319, 8.84], [6.514, 10.289, 7.89], [2.928, 0.791, 9.726], [1.956, 7.978, 11.781], [5.693, 8.67, 9.799], [1.52, 0.432, 12.314], [4.41, 0.012, 13.252], [6.81, 8.898, 8.707], [1.638, 4.639, 13.563], [5.598, 1.404, 6.027], [8.321, 9.045, 9.34], [6.651, 0.181, 6.292], [6.735, 7.722, 7.597], [9.37, 0.597, 8.043], [8.12, 1.183, 13.552], [8.494, 4.187, 7.736], [1.124, 5.967, 8.515], [9.398, 8.479, 7.09], [2.342, 7.92, 7.368], [1.857, 1.486, 7.002], [10.083, 3.645, 10.302], [4.218, 1.327, 10.467], [2.335, 7.093, 13.124], [9.437, 2.136, 13.037], [7.057, 4.287, 8.437], [4.271, 5.078, 12.857], [2.818, 5.676, 6.298], [5.484, 4.293, 8.782], [2.974, 0.761, 12.978], [4.62, 2.615, 6.524], [8.17, 0.663, 5.855], [8.886, 5.684, 7.32], [4.969, 8.405, 11.191], [1.291, 9.31, 12.498], [5.596, 7.005, 11.712], [1.88, 10.378, 6.77], [3.361, 8.304, 11.068], [1.174, 3.824, 10.113], [1.074, 5.656, 10.164], [4.791, 5.529, 7.987], [2.685, 5.505, 12.746], [5.248, 9.713, 12.104], [1.972, 9.331, 8.003], [1.638, 6.504, 7.048], [9.403, 2.622, 11.401], [0.275, 1.137, 13.086], [5.583, 5.388, 11.891], [9.27, 1.555, 6.72], [6.573, 7.714, 5.977], [0.887, 7.263, 10.822], [0.367, 1.914, 6.443], [4.869, 4.063, 5.792], [9.446, 3.42, 13.95], [4.868, 2.918, 8.126], [9.285, 6.987, 6.438], [3.149, 9.836, 8.995], [6.929, 4.868, 12.574], [9.59, 3.572, 8.764], [6.321, 9.27, 5.505], [6.862, 0.978, 14.65], [9.541, 9.507, 8.346], [1.624, 0.726, 10.757], [3.066, 2.214, 6.205], [2.507, 5.513, 11.102], [0.346, 6.641, 6.047], [4.901, 4.217, 19.422], [8.534, 4.587, 19.505], [10.237, 0.529, 19.973], [3.181, 0.728, 22.063], [6.658, 0.468, 19.851], [8.43, 9.82, 21.585], [4.996, 9.522, 19.533], [6.679, 7.415, 23.598], [10.357, 1.493, 18.262], [5.174, 0.2, 17.88], [10.26, 5.608, 19.975], [4.493, 9.506, 16.241], [10.18, 5.976, 22.075], [3.176, 4.601, 23.548], [8.434, 3.311, 23.171], [5.013, 5.64, 17.96], [4.932, 8.562, 23.169], [6.678, 8.378, 19.913], [1.432, 7.092, 21.782], [4.929, 1.846, 21.778], [4.931, 7.094, 21.78], [3.178, 9.852, 23.531], [8.145, 5.58, 17.829], [8.407, 9.535, 19.374], [3.264, 0.517, 16.34], [6.923, 2.042, 15.897], [1.485, 2.697, 17.76], [3.034, 8.056, 16.488], [10.179, 7.414, 23.597], [3.181, 5.975, 22.075], [3.245, 0.428, 19.823], [1.436, 4.379, 19.338], [5.141, 8.186, 17.829], [6.926, 3.224, 19.213], [6.68, 5.978, 22.072], [3.16, 1.579, 18.088], [10.184, 2.161, 23.591], [4.833, 2.747, 17.896], [8.431, 8.565, 23.17], [5.471, 1.192, 13.733], [8.436, 4.57, 21.592], [1.435, 1.845, 21.773], [1.426, 9.817, 21.584], [10.0, 3.234, 19.175], [6.683, 9.857, 23.541], [3.081, 8.376, 19.384], [4.936, 9.818, 21.585], [10.185, 4.604, 23.549], [1.334, 9.433, 19.567], [3.18, 2.158, 23.598], [6.69, 5.688, 19.984], [1.789, 5.556, 17.718], [4.926, 4.568, 21.592], [4.93, 3.311, 23.173], [3.198, 5.7, 19.903], [6.681, 4.604, 23.543], [6.619, 1.664, 17.996], [6.733, 6.992, 18.378], [3.352, 6.829, 18.074], [8.52, 0.737, 17.911], [8.429, 7.094, 21.78], [10.182, 0.726, 22.065], [6.68, 2.164, 23.594], [1.431, 8.561, 23.169], [6.68, 0.729, 22.066], [3.183, 7.412, 23.601], [10.18, 9.855, 23.54], [8.432, 1.845, 21.778], [7.997, 8.419, 17.774], [3.118, 3.205, 19.629], [1.433, 3.31, 23.171], [1.431, 4.566, 21.59], [4.033, 9.356, 14.303], [3.139, 3.191, 11.054], [1.501, 4.916, 15.68], [7.033, 3.868, 14.533], [9.353, 6.413, 16.357], [1.397, 8.879, 15.022], [9.948, 7.517, 14.718], [10.149, 8.504, 19.473], [5.93, 2.301, 11.583], [6.573, 10.019, 15.338], [1.232, 0.048, 17.912], [9.522, 5.659, 13.133], [8.267, 8.718, 15.131]]}, "structure_after_r2SCAN": {"cell_angstrom": [10.5, 10.5, 29.0], "elements": "O O Si O O O O O O Si Si O Si Si Si O O O Si O O O Si O O O Si Si O O Si O O O Si O Si O O Si O O O O O Si O Si O Si Si O O Si Si Si O O O O O Si O O O O Si Si O O O O Hf Hf O Hf O O Hf O Hf O O Hf Hf O Hf O Hf O O O O O O Hf O O O O O Hf O Hf O O Hf Hf O O Hf O O O O O O O O O Hf O O O O Hf O O Hf Hf Hf O O Hf O Hf Hf O O O O O Hf O O Ag Ag Ag Ag Sr O O Ag O O Sr Ag", "tags": "1000010001111101010001000001111010010001110111011001110010010001001010101112121211112221212222111111221111212121222121221211221211112222222211221111111111111", "positions_angstrom": [[5.373, 4.536, 10.405], [2.27, 1.735, 8.59], [4.449, 5.534, 6.392], [8.019, 7.15, 5.399], [8.524, 3.012, 6.624], [10.038, 5.208, 10.742], [5.318, 6.712, 5.651], [0.569, 9.319, 8.84], [6.514, 10.289, 7.89], [2.969, 0.791, 9.711], [2.016, 7.919, 11.792], [5.686, 8.568, 9.753], [1.662, 0.353, 12.353], [4.568, -0.123, 13.232], [6.81, 8.898, 8.707], [1.683, 4.519, 13.417], [5.598, 1.404, 6.027], [8.318, 9.054, 9.343], [6.651, 0.181, 6.292], [6.735, 7.722, 7.597], [9.37, 0.597, 8.043], [8.287, 0.985, 13.293], [8.494, 4.187, 7.736], [1.124, 5.967, 8.515], [9.398, 8.479, 7.09], [2.342, 7.92, 7.368], [1.857, 1.486, 7.002], [10.173, 3.615, 10.26], [4.276, 1.33, 10.422], [2.449, 6.998, 13.095], [9.572, 2.023, 12.941], [7.057, 4.287, 8.437], [4.32, 4.986, 12.837], [2.818, 5.676, 6.298], [5.484, 4.293, 8.782], [3.124, 0.63, 13.036], [4.62, 2.615, 6.524], [8.17, 0.663, 5.855], [8.886, 5.684, 7.32], [5.007, 8.338, 11.165], [1.396, 9.243, 12.544], [5.62, 6.943, 11.722], [1.88, 10.378, 6.77], [3.401, 8.278, 11.063], [1.256, 3.815, 10.044], [1.126, 5.637, 10.146], [4.791, 5.529, 7.987], [2.752, 5.427, 12.669], [5.358, 9.685, 11.994], [1.972, 9.331, 8.003], [1.638, 6.504, 7.048], [9.562, 2.546, 11.339], [0.447, 1.112, 13.102], [5.628, 5.322, 11.881], [9.27, 1.555, 6.72], [6.573, 7.714, 5.977], [0.928, 7.224, 10.84], [0.367, 1.914, 6.443], [4.869, 4.063, 5.792], [9.475, 3.266, 13.908], [4.868, 2.918, 8.126], [9.285, 6.987, 6.438], [3.149, 9.836, 8.995], [6.965, 4.78, 12.564], [9.59, 3.572, 8.764], [6.321, 9.27, 5.505], [7.14, 0.702, 14.456], [9.541, 9.507, 8.346], [1.728, 0.69, 10.804], [3.066, 2.214, 6.205], [2.586, 5.499, 11.031], [0.346, 6.641, 6.047], [5.587, 3.834, 19.226], [9.205, 4.186, 19.304], [10.93, 0.13, 19.763], [3.877, 0.303, 21.858], [7.338, 0.05, 19.649], [9.126, 9.395, 21.379], [5.653, 9.097, 19.328], [7.375, 6.99, 23.392], [11.001, 1.098, 18.057], [5.804, -0.21, 17.7], [10.943, 5.197, 19.767], [5.021, 9.144, 16.049], [10.876, 5.551, 21.869], [3.872, 4.177, 23.342], [9.13, 2.886, 22.965], [5.688, 5.234, 17.735], [5.628, 8.138, 22.963], [7.35, 7.964, 19.691], [2.128, 6.667, 21.576], [5.625, 1.421, 21.572], [5.627, 6.669, 21.574], [3.874, 9.427, 23.326], [8.802, 5.185, 17.632], [9.074, 9.129, 19.151], [3.895, 0.222, 16.192], [7.37, 1.657, 15.754], [2.142, 2.312, 17.634], [3.566, 7.698, 16.368], [10.875, 6.989, 23.392], [3.877, 5.55, 21.869], [3.906, 0.018, 19.64], [2.096, 3.964, 19.144], [5.781, 7.778, 17.593], [7.604, 2.825, 19.023], [7.376, 5.553, 21.866], [3.828, 1.22, 17.951], [10.88, 1.736, 23.385], [5.499, 2.357, 17.75], [9.127, 8.141, 22.964], [5.66, 1.016, 13.738], [9.132, 4.145, 21.386], [2.131, 1.421, 21.567], [2.122, 9.392, 21.378], [10.643, 2.82, 18.991], [7.379, 9.433, 23.335], [3.757, 7.978, 19.204], [5.632, 9.394, 21.38], [10.881, 4.179, 23.343], [2.003, 9.04, 19.352], [3.876, 1.733, 23.392], [7.358, 5.29, 19.778], [2.468, 5.146, 17.532], [5.622, 4.143, 21.386], [5.626, 2.886, 22.967], [3.9, 5.308, 19.697], [7.377, 4.18, 23.337], [7.261, 1.251, 17.834], [7.381, 6.588, 18.161], [4.019, 6.428, 17.88], [9.173, 0.339, 17.692], [9.125, 6.67, 21.574], [10.878, 0.302, 21.859], [7.376, 1.739, 23.388], [2.127, 8.136, 22.963], [7.376, 0.304, 21.86], [3.879, 6.987, 23.395], [10.876, 9.431, 23.334], [9.128, 1.42, 21.572], [8.642, 8.041, 17.549], [3.8, 2.821, 19.47], [2.129, 2.885, 22.965], [2.127, 4.141, 21.384], [4.278, 9.108, 14.179], [3.172, 3.15, 11.067], [1.869, 4.695, 15.53], [7.126, 3.606, 14.447], [9.975, 6.184, 16.23], [1.821, 8.652, 15.065], [10.376, 7.345, 14.569], [10.825, 8.104, 19.242], [5.992, 2.22, 11.574], [6.917, 9.68, 15.026], [1.862, -0.363, 17.681], [9.608, 5.524, 13.108], [8.666, 8.47, 14.912]]}, "run_times": ["melt and quench of 2 cells with the learned potential PET-MAD, 64 runs (157 atoms): 2,708 to 5,599 s each on 4 vCPUs (AMD EPYC, Intel Xeon).", "r²SCAN relaxation, 125 runs (157 atoms): 108 to 845 s each on 16 vCPUs (AMD EPYC, Intel Xeon).", "HSE06 single point, 4 runs (157 atoms): 424 to 968 s each on 16 vCPUs (AMD EPYC, Intel Xeon)."]}